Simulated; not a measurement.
{"formula": "YScS2Br2", "space_group": "Pmm2", "property": "relaxed structure and formation energy", "method": {"name": "r²SCAN+rVV10", "program": "dft", "known_error": "On layered crystals in our tests, it missed measured formation enthalpies by 0.08 eV per atom and volumes by 1.9% on average. Its competing phases and elements may have used any of our builds. Put on one zero, their energies agreed within 0.13 meV per atom in nine of ten, but about one magnetic run in fifty ended in another state."}, "notes": ["The hull is built from a list of measured and predicted phases of these elements, in the same method. Most of those were relaxed by a learned potential and then loosely by DFT, which in a few left the potential's cell as it was.", "In our tests the cohesive energies of 22 transition metals missed by 0.4 eV per atom on average, and a compound carries its elements' errors in proportion.", "A label such as S1 counts that element's sites, in the structure's order.", "Our list of phases has no other structure of this formula, so none was compared.", "The gap in r²SCAN+rVV10 is typically 20 to 30% too narrow, by our tests."], "values": {"formation_energy_eV_per_atom": -2.184, "energy_above_hull_meV_per_atom": 26, "cohesive_energy_eV_per_atom": 5.13, "band_gap_eV": 2.52, "gap_is_direct": false, "least_direct_gap_eV": 2.64, "density_g_per_cm3": 3.62, "volume_Å3_per_atom": 27.32, "magnetic_order": "none", "dimensions_of_bonding": 2, "is_polar": true, "nearest_neighbours_Å": {"Sc–S": 2.59, "Y–S": 2.66, "Sc–Br": 2.67, "Y–Br": 2.79}, "neighbours": {"Y": "4 S (2 at 2.66 and 2 at 2.72 Å) and 2 Br at 2.79 Å [YS₄Br₂ octahedron, angles 83 to 97°]", "Sc": "4 S (2 at 2.59 and 2 at 2.63 Å) and 2 Br at 2.67 Å [ScS₄Br₂ octahedron, angles 84 to 98°]", "S1": "2 Sc at 2.59 Å and 2 Y at 2.66 Å", "S2": "2 Sc at 2.63 Å and 2 Y at 2.72 Å", "Br1": "2 Sc at 2.67 Å (94° apart)", "Br2": "2 Y at 2.79 Å (89° apart)"}, "shortest_distances_of_other_pairs_Å": {"Y–Y": 3.9, "Sc–Sc": 3.9, "Y–Sc": 3.92}, "lowest_mixture_of_other_formulas": [{"formula": "YBr3", "space_group": "C2/m", "share_of_atoms": 0.444, "formation_energy_eV_per_atom": -2.13, "structure_is_from": "the Materials Project"}, {"formula": "Sc2S3", "space_group": "Fddd", "share_of_atoms": 0.278, "formation_energy_eV_per_atom": -2.215, "structure_is_from": "the Materials Project"}, {"formula": "YScS3", "space_group": "Cmcm", "share_of_atoms": 0.278, "formation_energy_eV_per_atom": -2.333, "structure_is_from": "our own calculations"}], "energy_above_that_mixture_meV_per_atom": 26}, "structure": {"cell": {"a": 3.902, "b": 5.233, "c": 8.03}, "sites": [["Y", "1a", 0, 0, 0], ["Sc", "1d", 0.5, 0.5, 0.2714], ["S", "1b", 0, 0.5, 0.0586], ["S", "1c", 0.5, 0, 0.2363], ["Br", "1b", 0, 0.5, 0.499], ["Br", "1c", 0.5, 0, 0.7519]], "relaxed_in": "r²SCAN+rVV10", "before_relaxation": {"source": "a calculated one from the Open Quantum Materials Database", "space_group": "Pmm2", "cell": {"a": 3.919, "b": 5.243, "c": 8.933}, "sites": [["Y", "1a", 0, 0, 0], ["Sc", "1d", 0.5, 0.5, 0.2491], ["S", "1b", 0, 0.5, 0.058], ["S", "1c", 0.5, 0, 0.213], ["Br", "1b", 0, 0.5, 0.4561], ["Br", "1c", 0.5, 0, 0.7739]]}}, "notes_on_the_results": {"notes": ["DFT reaches this structure both by itself and after a learned potential has taken the relaxation's first steps. No distortion of lower symmetry was looked for, except any that an order of spins or orbitals brings, so the crystal may be unstable against one.", "Through its 4 S and 2 Br, Y shares edges with 2 Y and 4 Sc, and corners with 2 Y (Y–S–Y 160°). Through its 4 S and 2 Br, Sc shares edges with 4 Y and 2 Sc, and corners with 2 Sc (Sc–S–Sc 168°).", "The strongest bonds, judged by their lengths, form layers, and the shortest contact between those is Br–Br at 3.84 Å.", "The formation energy is relative to hcp Y (ferromagnetic in r²SCAN+rVV10, unlike the real metal; the moments lower that metal by about 40 meV per Y atom), hcp Sc (ferromagnetic in r²SCAN+rVV10, unlike the real metal; the moments lower that metal by about 40 meV per Sc atom), orthorhombic S₈ and solid Br₂.", "No moments survive from a start with parallel spins.", "The band gap is indirect, from Γ to a point near k = (0.5, 0.07, 0). The least direct gap lies at Γ. Here k is in the reciprocal axes of the conventional cell."]}, "run_times": {"relaxation_and_ground_state": ["The learned potential PET-MAD, first guess at the structure, which DFT may not use (6 atoms): 14 s on 4 vCPUs (AMD EPYC).", "r²SCAN+rVV10 single point, 2 runs (6 atoms, 48 k-points, spin-polarised): 12 to 13 s each on 4 vCPUs (Intel Xeon).", "r²SCAN+rVV10 relaxation, 3 runs (6 atoms): from 8 s (36 k-points, 2 steps) to 23 s (48 k-points, 8 steps) on 4 vCPUs (Intel Xeon), summing to 44 s.", "r²SCAN+rVV10 relaxation (6 atoms, 240 k-points, 2 steps): 7 s on 16 vCPUs (Intel Xeon).", "r²SCAN+rVV10 single point with band energies, 3 runs (6 atoms, 48 k-points): from 7 s (bands at 8 k-points) to 13 s (bands at 88 k-points) on 4 vCPUs (Intel Xeon), summing to 28 s.", "Together these used 9.3 vCPU-minutes."]}}